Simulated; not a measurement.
{"guest": "Cl", "face": "NiSi(010)", "about": "Cl on the face and between the atoms under it. That bears on whether it gathers at the face of a growing film of NiSi, or is buried in it. The face was cut from the crystal with a = 5.16, b = 3.36, c = 5.60 Å, with Ni and Si outermost.", "coverage": "1 Cl atom in the cell, or 1.7 on each nm²", "method": "Plane-wave PAW DFT in VASP 6.6.1, with its usual datasets at 450 eV. rev-vdW-DF2 made the structures, from the proposals of the learned potential PET-MAD. RPBE, BEEF-vdW and r²SCAN+rVV10 are single points on those, with all lengths scaled to each one's own lattice. The face is an ideal one, in a small cell with no other defect, and energies are electronic unless they say otherwise. The slab is Ni28Si28, 10.0 Å thick with its lowest 16 atoms held, in a cell of 0.58 nm² by 23.6 Å. Its k-mesh is 3×3 for structures and 5×5 for energies, which are extrapolated from a Gaussian smearing of 0.2 eV, and have a dipole correction. The slab's runs have no spin, and each state was tested for a magnet from one start in rev-vdW-DF2. Against rev-vdW-DF2's, lengths are +1.0% in RPBE, +0.5% in BEEF-vdW, -0.8% in r²SCAN+rVV10. A depth is measured from the surface that a ball of radius 4 Å traces as it rolls over the film's nuclei. An atom is on the face where that is negative, shallow down to 2.15 Å, and deep from there to 4.3 Å.", "search": "PET-MAD relaxed 220 starts of the atom, on the face and under it, and found 5 minima that leave the other atoms on their sites. DFT relaxed the lowest few of each zone. A zone's state is the lowest that ended there. Any structure in which whole planes of the film had slid was set aside, even if lower, since these values are for the unfaulted film. PET-MAD then tried 96 bands between near minima, and 48 pushes of the atom. A top is the highest saddle that DFT converged on the lowest route that was found between two states, and was followed down on both sides. A route may begin at any site on the face whose depth is less than −0.8 Å, since moves along the face are taken to be easier. A lower state or route may exist, and a hop this near the face needn't have the bulk's barrier. Last, as a test, each buried state with a film atom over 0.6 Å off its clean site was shaken at random, by about 0.08 Å an atom, and relaxed again. One such shake can miss an unstable state.", "known_errors": ["Our check against measurements, mostly quoted ones, had only lone atoms in pure metals, with no halogen and only two on a lattice site. It added the interstitials' zero-point energies. For the deepest H's energy against the enthalpy of solution in the bulk, in 14 cases (H), rev-vdW-DF2 was off by a mean 0.11 eV (24% of their mean size), and by 21% in the changes between them, which met our mark. The first figure is 42% in RPBE, 52% in BEEF-vdW and 23% in r²SCAN+rVV10. For the face's state against the deepest, beside the enthalpy of segregation, in 15 cases (C, S, Si and H), rev-vdW-DF2 was off by a mean 0.29 eV (23% of their mean size), and by 56% in the changes between them, which missed our mark. The first figure is 25% in RPBE, 25% in BEEF-vdW and 30% in r²SCAN+rVV10. Those on a lattice site were off by 0.70 eV (50%) and 0.75 eV (79%), against measurements that we had marked beforehand as weak.", "For the barriers against measured ones, most of which are of diffusion in the bulk and were set beside the inner hop's, in 15 cases (C, H, N and O), rev-vdW-DF2 was off by a mean 0.24 eV (18% of their mean size), and by 34% in the changes between them, which missed our mark. The first figure is 17% in RPBE, 19% in BEEF-vdW and 19% in r²SCAN+rVV10.", "In random samples, the differences between a case's states and tops moved by a mean 0.01 eV (1% of their mean size) and at most 0.10 eV, in 174 cases, with two more k-points each way in rev-vdW-DF2. Lone atoms' formation energies then moved by a mean 0.01 eV (1% of their mean size) and at most 0.14 eV, in 171 cases. The Bader charges' grid wasn't tested.", "Our DFT code, a second code with its own datasets, differed on the energies between states and tops by a mean 0.02 eV (1% of their mean size) and at most 0.14 eV, in 122 cases, and in r²SCAN+rVV10 by a mean 0.02 eV (1% of their mean size) and at most 0.15 eV, in 122 cases. It didn't repeat the formation energies.", "On lattice sites, a larger slab moved those differences in rev-vdW-DF2 by a mean 0.11 eV (13% of their mean size) and at most 0.53 eV, in 18 cases, and the formation energies by a mean 0.09 eV (5% of their mean size) and at most 0.59 eV, in 20 cases.", "Between the atoms, a larger slab moved those differences in rev-vdW-DF2 by a mean 0.08 eV (4% of their mean size) and at most 0.37 eV, in 9 cases, and the formation energies by a mean 0.05 eV (4% of their mean size) and at most 0.20 eV, in 9 cases.", "With three times the starts, on the same potential, 1 of 119 states and 1 of 15 tops were new or over 0.05 eV lower."], "states": {"on the face": {"formation_energy_eV": {"from": "HCl less ½ H2, in the gas", "rev-vdW-DF2": -1.31, "RPBE": -0.99, "BEEF-vdW": -1.25, "r²SCAN+rVV10": -1.4, "range": "0.41 eV, 33% of their mean size", "signs": "agree"}, "in_rev-vdW-DF2": {"depth_Å": -2.12, "height_over_the_clean_face's_outermost_atoms_Å": 2.03, "nearest_neighbours_Å": {"Si": [2.12]}, "bader_charge_e": -0.73, "largest_move_of_a_film_atom_Å": 0.09, "strain_energy_of_the_film_without_its_guests_on_the_structures_mesh_eV": 0.07, "wavenumbers_cm-1": "71 88 289", "it_and_its_neighbours_Å": "Cl 0.00 0.00 2.03; Si -0.68 0.37 0.06"}}, "shallow": "No minimum was found that leaves the other atoms on their sites. DFT's starts there ended 2 with one of the film's atoms moved by over 1.5 Å. The lowest structure at that depth, with one of the film's atoms moved by over 1.5 Å, lies +3.13 eV from the state on the face, in rev-vdW-DF2 on the structures' mesh.", "deep": {"formation_energy_eV": {"from": "HCl less ½ H2, in the gas", "rev-vdW-DF2": 5.39, "RPBE": 5.89, "BEEF-vdW": 5.61, "r²SCAN+rVV10": 5.87, "range": "0.50 eV, 9% of their mean size", "signs": "agree"}, "energy_over_that_on_the_face_eV": {"rev-vdW-DF2": 6.7, "RPBE": 6.87, "BEEF-vdW": 6.87, "r²SCAN+rVV10": 7.27, "range": "0.57 eV, 8% of their mean size", "signs": "agree"}, "in_rev-vdW-DF2": {"depth_Å": 3.36, "height_over_the_clean_face's_outermost_atoms_Å": -3.38, "nearest_neighbours_Å": {"Ni": [2.11, 2.14], "Si": [2.2]}, "bader_charge_e": -0.71, "largest_move_of_a_film_atom_Å": 1.46, "strain_energy_of_the_film_without_its_guests_on_the_structures_mesh_eV": 3.92, "wavenumbers_cm-1": "162 313 359", "it_and_its_neighbours_Å": "Cl 0.00 0.00 -3.38; Ni -2.06 -0.36 -3.10; Ni -0.16 2.12 -3.14; Si 1.72 -1.31 -2.98"}}}, "barriers": {"from the face to the deep state": "Unknown, which doesn't show that it's high. The search with the potential found no route."}, "doubts": ["Some of these results are doubtful; see the notes after them."], "notes_on_the_results": {"doubts": ["The deep state has one of the film's atoms 1.5 Å off its site, so its energy includes that rearrangement.", "The deep state isn't the lowest that was found. A structure with one of the film's atoms moved by over 1.5 Å lies 2.78 eV lower, in rev-vdW-DF2 on the structures' mesh, and such structures weren't sought for themselves."]}, "run_times": ["rev-vdW-DF2 single points on a crystal at several volumes in VASP (8 atoms): 1,259 s on 16 vCPUs (AMD EPYC).", "RPBE single points on a crystal at several volumes in VASP (8 atoms): 200 s on 16 vCPUs (AMD EPYC).", "BEEF-vdW single points on a crystal at several volumes in VASP (8 atoms): 592 s on 16 vCPUs (AMD EPYC).", "r²SCAN+rVV10 single points on a crystal at several volumes in VASP (8 atoms): 719 s on 16 vCPUs (AMD EPYC).", "a search with the learned potential PET-MAD, 4 runs (56 to 57 atoms): 45 to 7,072 s each on 16 vCPUs (AMD EPYC, Intel Xeon).", "rev-vdW-DF2 relaxation of a slab in VASP, with the learned potential PET-MAD choosing the steps, 10 runs (56 to 57 atoms): 236 to 954 s each on 16 vCPUs (AMD EPYC, Intel Xeon).", "rev-vdW-DF2 single point on a slab in VASP, with Bader's charges by critic2, 3 runs (56 to 57 atoms): 396 to 685 s each on 16 vCPUs (AMD EPYC).", "RPBE, BEEF-vdW and r²SCAN+rVV10 single points on a slab in VASP, 3 runs (56 to 57 atoms): 1,999 to 3,171 s each on 16 vCPUs (AMD EPYC, Intel Xeon).", "rev-vdW-DF2 test for spin in VASP (56 atoms): 1,442 s on 16 vCPUs (AMD EPYC).", "rev-vdW-DF2 test for spin, force constants of a guest, and single point without it in VASP, 2 runs (57 atoms): 1,478 to 1,864 s each on 16 vCPUs (AMD EPYC).", "rev-vdW-DF2 relaxation of a molecule, and its single points in four functionals, in VASP, 2 runs (2 atoms): 132 to 182 s each on 16 vCPUs (AMD EPYC)."]}